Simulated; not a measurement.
{"formula": "CaMg4Sn2", "space_group": "P4_2/mnm", "property": "surface energy and work function", "of": {"face": "(1 1 0)", "terminations": ["half a plane of Mg, with Sn at 1.02 Å beneath it as cut", "half a plane of Mg, with Ca2Sn2 at 1.57 Å beneath it as cut"]}, "method": {"name": "r²SCAN on a slab", "program": "dft", "known_error": "In our r²SCAN tests, work functions were 0.2 eV too low on average and up to 0.7 (37 faces of 16 crystals), and five elements' mean surface energies within 21% of measurement; compounds' are untested."}, "notes": ["The surface stress is rough: in our test on one face of a metal, it went from 0.8 to 1.9 N/m with the mesh and the thickness.", "The cut leaves half of one plane on each side, and a face that ends in a whole plane can have very different values.", "The cut breaks 15.8 Ca–Mg (3.85 to 3.89 Å), 10.6 Mg–Mg (3.15 to 3.20 Å), 8.8 Mg–Sn (2.91 to 2.92 Å) and 5.3 Ca–Sn (3.45 to 3.65 Å) bonds per nm², for the two new faces together.", "The slab's two sides differ, so its energy and stress are their means, and any pair of numbers is in the order of the terminations.", "The slab is bare and stoichiometric. A learned potential (PET-OMat) chose its cut and starting positions, from which r²SCAN relaxed it, with its middle held. A reconstruction may have been missed, and no other thickness was tried.", "The values leave out spin–orbit coupling."], "values": {"mean_surface_energy_J_per_m2": 0.74, "work_function_eV": [3.58, 3.41], "mean_tensile_surface_stress_averaged_over_directions_N_per_m": 0.4, "outer_atoms_move_out_from_slab_middle_A": [{"Mg": -0.14}, {"Mg": -0.37}]}, "structure": {"cell": {"a": 8.817, "c": 4.558}, "sites": [["Ca", "2a", 0, 0, 0], ["Mg", "8i", 0.1552, 0.5924, 0], ["Sn", "4f", 0.2924, 0.2924, 0]], "relaxed_in": "r²SCAN", "starting_structure": "a calculated one from the Alexandria database", "slab": {"atoms": 56, "thickness_A": 12.5, "surface_cell": {"a": 9.12, "b": 12.47, "gamma": 90.0}}}, "ground_state": {"method": "r²SCAN", "program": "dft", "energy_above_hull_meV_per_atom": 54, "magnetic_order": "none"}, "notes_on_the_results": {"notes": ["Another cut of this face gives 0.74 J/m², as the mean of its two sides."]}, "run_times": {"this_property": ["The learned potential PET-OMat, first guess at the structure, which DFT may not use (14 atoms): 12 s on 4 vCPUs (AMD EPYC).", "The learned potential PET-OMat, screening and relaxations of candidate slabs, 5 runs: from 60 s (at most 112 atoms, 1 face) to 5.1 min (at most 112 atoms, 11 faces) on 16 vCPUs, summing to 12 min.", "r²SCAN relaxation in a fixed cell, 5 runs (cell with vacuum): from 53 s (28 atoms, 24 k-points, 4 steps) to 2.8 min (56 atoms, 24 k-points, 7 steps) on 16 vCPUs (Intel Xeon), summing to 9.6 min.", "r²SCAN single point, 9 runs: from 13 s (14 atoms, 672 k-points) to 3.3 min (56 atoms, 48 k-points, cell with vacuum) on 16 vCPUs, summing to 12 min.", "r²SCAN single point (14 atoms, 660 k-points): 2.9 min on 4 vCPUs (Intel Xeon 6975P-C).", "Together these used 9.1 vCPU-hours.", "These runs were for 5 cuts of its faces together."]}}